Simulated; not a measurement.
{"formula": "Pb2US4I", "space_group": "C2/m", "property": "one free layer's structure and bands, and the energy to peel it off the crystal", "method": {"name": "r²SCAN+rVV10, with HSE06 for the gap that is marked so", "program": "dft", "known_error": "Layers with moments or a Hubbard U are all but untested against measurement, and in our tests of r²SCAN+rVV10 on others its exfoliation energies lay within the wide scatter of measurements for three crystals and 35% under the one measurement for a fourth, the gaps of 11 monolayers were on average a fifth narrower than tunnelling spectra give on a substrate (which itself narrows them), and the ionisation energies of three dichalcogenides were within 0.15 eV of the usual values on a substrate, so that with the narrow gaps their affinities came out 0.4 to 0.6 eV too large, while wide-gap BN's ionisation energy was 1.5 eV too small. Those tests were all without HSE06."}, "notes": ["Energies are for each Å² that the layer has in the crystal.", "The gap is called direct or indirect in the zone of the layer's magnetic cell.", "X lies along the layer's a, and Y along its b.", "The f electrons may fill other orbitals in each run in HSE06 or with spin–orbit coupling, which isn't checked, so those gaps are less sure.", "The layer's other figures leave out spin–orbit coupling.", "The free layer keeps the order of spins that it has within the crystal, and no other was tried.", "The layer was relaxed with about 14 Å of vacuum between its images, keeping its symmetry, and wasn't tested for distortions or unstable vibrations.", "The space group and the ground state are the bulk crystal's, as are the sizes of the errors in the later notes, though their warnings about the method hold for the layer too.", "The remaining notes are on the crystal's structure and ground state.", "A partly filled 5f shell has several states in r²SCAN, and a calculation can end in one that is up to 0.1 eV per atom above the lowest, with another gap and another ranking of the magnetic orders.", "The ground state's moments on uranium are the spins alone, without the orbital moments that spin–orbit coupling brings. The real moments on uranium, and their order, may be quite different, or they may vanish.", "r²SCAN puts the filled 5f levels of uranium too high and the empty ones too low, so the real gap may be much wider than r²SCAN's.", "With spin–orbit coupling a gap in r²SCAN+rVV10 is usually too narrow, so it needn't be nearer the real one than the gap without.", "r²SCAN+rVV10 can choose the wrong magnetic order, or give one to a crystal that really has none."], "caution": "Some of these results are doubtful; see the notes after them.", "values": {"exfoliation_energy_meV_per_Å2": null, "layer_band_gap_eV": null, "layer_spacing_in_the_crystal_Å": 4.51, "shortest_contact_between_layers_Å": 3.49}, "structure": {"free_layer": {"layer_group_in_its_standard_setting": "p2/m11", "cell": {"a": 8.3, "b": 10.371, "gamma": 90.0}, "columns": ["element", "x", "y", "height_Å", "moment_within_its_sphere_μB"], "atoms": [["Pb", 0.0, 0.2868, -1.461, 0.0], ["Pb", 0.5, 0.2868, -1.461, 0.0], ["Pb", 0.0, 0.7132, 1.461, 0.0], ["Pb", 0.5, 0.7132, 1.461, 0.0], ["U", 0.25, 0.0, 0.0, -1.19], ["U", 0.75, 0.0, 0.0, 1.19], ["S", 0.25, 0.1195, -2.223, 0.07], ["S", 0.75, 0.1195, -2.223, -0.07], ["S", 0.0, 0.8532, -0.803, 0.0], ["S", 0.5, 0.8532, -0.803, 0.0], ["S", 0.0, 0.1468, 0.803, 0.0], ["S", 0.5, 0.1468, 0.803, 0.0], ["S", 0.25, 0.8805, 2.223, 0.07], ["S", 0.75, 0.8805, 2.223, -0.07], ["I", 0.25, 0.5, 0.0, 0.0], ["I", 0.75, 0.5, 0.0, 0.0]], "relaxed_in": "r²SCAN+rVV10"}, "bulk_crystal": {"cell": {"a": 12.892, "b": 4.093, "c": 9.505, "beta": 116.13}, "sites": [["Pb", "4i", 0.2085, 0, 0.7317], ["U", "2a", 0, 0, 0], ["S", "4i", 0.1495, 0, 0.2881], ["S", "4i", 0.3876, 0, 0.0524], ["I", "2d", 0, 0.5, 0.5]], "relaxed_in": "r²SCAN+rVV10", "starting_structure": "a calculated one from the Alexandria database"}}, "ground_state": {"method": "r²SCAN+rVV10", "program": "dft", "energy_above_hull_meV_per_atom": 40, "magnetic_order": "antiferromagnetic"}, "notes_on_the_results": {"notes": ["The f electrons of the free layer may have filled other orbitals than in the crystal, since its gap differs from the crystal's. The state of the free layer is in doubt, since its cell was still changing at our limit on its steps. So the relaxed layer's figures are unreliable, and none is given as a value. Its structure is given as its runs left it.", "The layer changes its shape when it's freed, with atoms moving by up to 1.7 Å.", "The layer's gap comes out indirect, with its valence top at X and its conduction bottom at Y, but by under 0.1 eV, too little for the method to settle.", "In HSE06, by the DFT code, at the same positions and without spin–orbit coupling, the layer's gap is 2.11 eV. The crystal's gap in HSE06 is 1.59 eV.", "In the DFT code's r²SCAN+rVV10, the layer's gap is 0.90 eV with spin–orbit coupling and 1.22 eV without. The gaps alone don't show whether it has inverted the bands. The run with the coupling was started with the spins along the layer's normal.", "The cell given is the layer's magnetic one, with 2 times the area of its chemical cell.", "The shortest contact between the crystal's layers is Pb–S, which may be partly a chemical bond, unlike those in the van der Waals crystals of our tests."]}, "run_times": {"this_property": ["r²SCAN+rVV10 single point, 16 runs (16 atoms, spin-polarised): from 14 s (9 k-points, cell with vacuum) to 52 s (96 k-points) on 16 vCPUs, summing to 7.7 min.", "r²SCAN+rVV10 relaxation in a fixed cell, 11 runs (16 atoms, 12 k-points, spin-polarised, cell with vacuum): from 29 s (5 steps) to 1.8 min (6 steps) on 16 vCPUs, summing to 8.4 min.", "r²SCAN+rVV10 single point with band energies, 5 runs (16 atoms, spin-polarised, cell with vacuum): from 22 s (4 k-points, bands at 13 k-points) to 84 s (9 k-points, bands at 34 k-points) on 16 vCPUs, summing to 3.9 min.", "HSE06 single point with band energies, 2 runs (16 atoms, 4 k-points, bands at 2 k-points, spin-polarised, cell with vacuum): 18 to 21 min each on 32 vCPUs (Intel Xeon).", "HSE06 single point with band energies, 2 runs (16 atoms, 18 k-points, bands at 4 k-points, spin-polarised): 7.0 to 12 min each on 16 vCPUs.", "PBEsol+U single point, 4 runs (16 atoms, spin-polarised): from 10 s (8 k-points) to 6.7 min (4 k-points, cell with vacuum) on 4 vCPUs, summing to 9.2 min.", "PBEsol+U search for the lowest filling of the orbitals, 2 runs (16 atoms, spin-polarised, light settings): 2.1 min (8 k-points) and 8.1 min (4 k-points, cell with vacuum) on 4 vCPUs.", "r²SCAN+rVV10+SOC single point with band energies, 2 runs (16 atoms, 4 k-points, cell with vacuum): 96 s (with a search for the band edges over many further k-points) and 1.9 min (bands at 13 k-points) on 16 vCPUs (Intel Xeon).", "Together these used 33 vCPU-hours."]}}